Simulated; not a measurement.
{"formula": "HgBeS2", "space_group": "I-42d", "property": "effective masses", "method": {"name": "r²SCAN without spin–orbit coupling or phonons, as the bare bands' conductivity masses, averaged over each edge's carriers at 300 K", "program": "The DFT code and BoltzTraP2 26.3.1", "known_error": "In our tests against HSE06 with spin–orbit coupling, r²SCAN's mean masses were 8% off for the electrons of 12 semiconductors and 13% off for the holes of nine, which were mostly too light."}, "notes": ["A carrier's mass is the harmonic mean over directions.", "The distance to the next band is the least at one k-point, among the states within 0.1 eV of the edge.", "The remaining notes are on the crystal's structure and ground state.", "The gap in r²SCAN is typically 20 to 30% too narrow, by our tests."], "values": {"electron_mass_mₑ": 0.26, "electron_masses_by_direction_mₑ": {"in the ab plane": 0.24, "along c": 0.32}, "electron_density_of_states_mass_mₑ": 0.25, "effective_density_of_conduction_states_at_300_K_per_cm3": 3.2e+18, "conduction_bottom_at": "Γ", "distance_to_the_next_conduction_band_eV": 0.78, "hole_mass_mₑ": 0.9, "hole_masses_by_direction_mₑ": {"in the ab plane": 0.99, "along c": 0.75}, "hole_density_of_states_mass_mₑ": 1.0, "effective_density_of_valence_states_at_300_K_per_cm3": 2.5e+19, "valence_top_at": "Γ", "distance_to_the_next_valence_band_eV": 0.11}, "structure": {"cell": {"a": 5.481, "c": 10.228}, "sites": [["Hg", "4a", 0, 0, 0], ["Be", "4b", 0, 0, 0.5], ["S", "8d", 0.3182, 0.25, 0.125]], "relaxed_in": "r²SCAN", "starting_structure": "a calculated one from the Alexandria database"}, "ground_state": {"method": "r²SCAN", "program": "dft", "energy_above_hull_meV_per_atom": 45, "magnetic_order": "none"}, "run_times": {"this_property": ["r²SCAN single point with band energies, 3 runs (8 atoms, 75 k-points): from 9 s (bands at 46 k-points) to 15 s (bands at 165 k-points) on 4 vCPUs (AMD EPYC), summing to 33 s.", "r²SCAN single point with band energies, 3 runs (8 atoms, 75 k-points): from 7 s (bands at 320 k-points) to 9 s (bands at 232 k-points) on 16 vCPUs (AMD EPYC), summing to 23 s.", "BoltzTraP2, band interpolation and Boltzmann transport (8 atoms, 4 bands, 462 irreducible k-points): 17 s on 4 vCPUs (AMD EPYC).", "Together these used 9.5 vCPU-minutes."]}}